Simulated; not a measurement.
{"series": "On bare CuO(111), one Cu atom takes 1 of an anionic ligand", "what_changes": "the ligand", "about": "These values are gathered from the members' own records, and the series may have further members that aren't given here. A pair of members is compared in the methods that have both. The methods disagree on it if two put it in opposite orders, each by more than any stated margin, and it's otherwise too close to tell if one is within that margin. Signs are counted likewise. A percentage is null where the mean size is within the margin. Agreement between methods doesn't show that they're right.", "quantities": [{"quantity": "the energy to take up the last ligand from its acid, in eV", "methods_and_checks": ["A model of a step in thermal atomic layer etching. Materials and reagents are varied systematically, so this pair needn't be a known or workable etch. Each value is the energy of its equation's right side less the left, so a large positive one is a very unfavourable step. What isn't in square brackets is a gas. Each gas is the one written molecule, though some would condense or form dimers, as those of Al and Ga do strongly. Plane-wave PAW DFT, with no zero-point terms. Learned potentials proposed the structures, r²SCAN+rVV10 converged them, and any other method is a single point on those. RPBE has no dispersion term, so can put a state that dispersion binds, as it does a large adsorbed molecule, far too high. This sort missed our check against whether acetylacetone etches oxide powders continuously, a little or not at all, which tests only an order. Over 9 cases, the energy of an atom's whole removal from one flat face in r²SCAN+rVV10 put 7 of 20 like pairs (35%) in the measured order, where the mark was 75% and chance gives 50%. So these energies alone don't tell which oxides an acid etches. No other acid was tested. Split afterwards, 4 of 6 pairs of one valence were right, but only 3 of the other 14. The likely reason is that these energies lack the entropy of the gas that is used up, and so favour a metal that takes more ligands. With two or more ligands on the atom, one search alone can miss a far lower form. "], "members": [{"member": "HCOO", "note": "[surface] + HCOOH → [Cu with 1 HCOO, 1 H]. RPBE and rev-vdW-DF2 are less sure here. Its own record lists a doubt.", "r²SCAN+rVV10": -2.24, "HSE06-D3(BJ)": -2.25, "rev-vdW-DF2": -1.55, "RPBE": -0.97}, {"member": "Me₂amd", "note": "[surface] + H(Me₂amd) → [Cu with 1 Me₂amd, 1 H]. Me₂amd is N,N'-dimethylacetamidinate. RPBE and rev-vdW-DF2 are less sure here. Its own record lists a doubt.", "r²SCAN+rVV10": -2.39, "HSE06-D3(BJ)": -2.37, "rev-vdW-DF2": -1.77, "RPBE": -0.57}, {"member": "acac", "note": "[surface] + Hacac → [Cu with 1 acac, 1 H]. acac is acetylacetonate. RPBE and rev-vdW-DF2 are less sure here. Its own record lists a doubt.", "r²SCAN+rVV10": -2.32, "HSE06-D3(BJ)": -2.34, "rev-vdW-DF2": -1.38, "RPBE": -0.06}, {"member": "acnac", "note": "[surface] + Hacnac → [Cu with 1 acnac, 1 H]. acnac is 4-iminopent-2-en-2-olate. RPBE and rev-vdW-DF2 are less sure here. Its own record lists a doubt.", "r²SCAN+rVV10": -2.09, "HSE06-D3(BJ)": -2.06, "rev-vdW-DF2": -1.33, "RPBE": 0.05}, {"member": "hfac", "note": "[surface] + Hhfac → [Cu with 1 hfac, 1 H]. hfac is hexafluoroacetylacetonate. RPBE and rev-vdW-DF2 are less sure here. Its own record lists a doubt.", "r²SCAN+rVV10": -2.42, "HSE06-D3(BJ)": -2.31, "rev-vdW-DF2": -1.44, "RPBE": -0.08}], "agreement": {"margin": 0.03, "all methods but RPBE": {"on_each_member's_sign": {"agree": 5, "disagree": 0}, "on_each_pair's_order": {"agree": 5, "disagree": 2, "too_close_to_tell": 3}}, "all methods": {"on_each_member's_sign": {"agree": 4, "disagree": 1}, "on_each_pair's_order": {"agree": 4, "disagree": 3, "too_close_to_tell": 3}}, "HSE06-D3(BJ) against r²SCAN+rVV10": {"on_each_member's_sign": {"agree": 5, "disagree": 0}, "on_each_pair's_order": {"agree": 7, "disagree": 0, "too_close_to_tell": 3}, "mean_difference": 0.026, "mean_absolute_difference_as_percent_of_the_mean_size": 1.7, "mean_absolute_difference_in_changes_between_members_as_percent_of_their_mean_size": 37.0}, "rev-vdW-DF2 against r²SCAN+rVV10": {"on_each_member's_sign": {"agree": 5, "disagree": 0}, "on_each_pair's_order": {"agree": 7, "disagree": 2, "too_close_to_tell": 1}, "mean_difference": 0.798, "mean_absolute_difference_as_percent_of_the_mean_size": 34.8, "mean_absolute_difference_in_changes_between_members_as_percent_of_their_mean_size": 119.8}, "RPBE against r²SCAN+rVV10": {"on_each_member's_sign": {"agree": 4, "disagree": 1}, "on_each_pair's_order": {"agree": 5, "disagree": 3, "too_close_to_tell": 2}, "mean_difference": 1.97, "mean_absolute_difference_as_percent_of_the_mean_size": 85.8, "mean_absolute_difference_in_changes_between_members_as_percent_of_their_mean_size": 318.5}}}]}